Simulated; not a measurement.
{"formula": "MoNiPt14", "space_group": "P4/mmm", "property": "relaxed structure and formation energy", "method": {"name": "r²SCAN", "program": "our DFT code", "known_error": "On magnetic metals in our tests, it missed measured formation enthalpies by 0.08 eV per atom and volumes by 2% on average. Its competing phases and elements may have used any of our builds. Put on one zero, their energies agreed within 0.13 meV per atom in nine of ten, but about one magnetic run in fifty ended in another state."}, "notes": ["A learned potential took the relaxation's first steps, and DFT finished it. No distortion of lower symmetry was looked for, except any that an order of spins or orbitals brings, so the crystal may be unstable against one.", "The values with spin–orbit coupling rest on a further run, with no atom moved and the spins started along c. All the others leave it out. In our tests on six compounds, our DFT code and VASP differed by 0.01 eV per atom on average in the coupling's effect on the formation energy.", "The hull is built from a list of measured and predicted phases of these elements, in the same method. Most of those were relaxed by a learned potential and then loosely by DFT, which in a few left the potential's cell as it was.", "In our tests the cohesive energies of 22 transition metals missed by 0.4 eV per atom on average, and a compound carries its elements' errors in proportion.", "The states at the Fermi level are averaged over about 0.1 eV.", "A label such as Pt1 counts that element's sites, in the structure's order.", "The formation energy is relative to bcc Mo, ferromagnetic fcc Ni and fcc Pt.", "Our list of phases has no other structure of this formula, so none was compared.", "r²SCAN can give a metal moments that are too large, or that the real one lacks, and can choose the wrong order."], "structure": {"cell": {"a": 5.529, "c": 7.869}, "sites": [["Mo", "1a", 0, 0, 0], ["Ni", "1c", 0.5, 0.5, 0], ["Pt", "1b", 0, 0, 0.5], ["Pt", "1d", 0.5, 0.5, 0.5], ["Pt", "2e", 0, 0.5, 0.5], ["Pt", "2f", 0, 0.5, 0], ["Pt", "8r", 0.25, 0.25, 0.2411]], "relaxed_in": "r²SCAN", "before_relaxation": {"source": "a calculated one from the Alexandria database", "space_group": "P4/mmm", "cell": {"a": 5.611, "c": 7.837}, "sites": [["Mo", "1a", 0, 0, 0], ["Ni", "1c", 0.5, 0.5, 0], ["Pt", "1b", 0, 0, 0.5], ["Pt", "1d", 0.5, 0.5, 0.5], ["Pt", "2e", 0, 0.5, 0.5], ["Pt", "2f", 0, 0.5, 0], ["Pt", "8r", 0.2499, 0.2499, 0.2419]]}}, "values": {"formation_energy_eV_per_atom": -0.118, "energy_above_hull_meV_per_atom": 21, "cohesive_energy_eV_per_atom": 5.73, "band_gap_eV": 0.0, "states_at_fermi_level_per_eV_per_atom": 1.14, "unenhanced_sommerfeld_coefficient_mJ_per_K2_per_mol_of_atoms": 2.68, "density_g_per_cm3": 19.92, "volume_Å3_per_atom": 15.03, "magnetic_order": "antiferromagnetic", "kind_of_order_is_decided_in_this_method": true, "net_moment_μB_per_formula_unit": 0.0, "formation_energy_with_spin_orbit_eV_per_atom": -0.107, "band_gap_with_spin_orbit_eV": 0.0, "states_at_fermi_level_with_spin_orbit_per_eV_per_atom": 1.09, "dimensions_of_bonding": 3, "is_polar": false, "nearest_neighbours_Å": {"Mo–Pt": 2.72, "Ni–Pt": 2.72, "Pt–Pt": 2.72}, "neighbours": {"Mo": "12 Pt (8 at 2.72 and 4 at 2.76 Å) [cuboctahedron]", "Ni": "12 Pt (8 at 2.72 and 4 at 2.76 Å) [cuboctahedron]", "Pt1, Pt2 and Pt3": "12 Pt at 2.76 to 2.82 Å [cuboctahedron]", "Pt4": "8 Pt at 2.72 Å, 2 Mo at 2.76 Å and 2 Ni at 2.76 Å [cuboctahedron]", "Pt5": "1 Mo at 2.72 Å, 10 Pt (2 at 2.72, 4 at 2.76 and 4 at 2.82 Å) and 1 Ni at 2.72 Å [cuboctahedron]"}, "shortest_distances_of_other_pairs_Å": {"Mo–Ni": 3.91}, "lowest_mixture_of_other_formulas": [{"formula": "MoPt8", "space_group": "I4/mmm", "share_of_atoms": 0.362, "formation_energy_eV_per_atom": -0.194, "structure_is_from": "Alexandria"}, {"formula": "MoPt15", "space_group": "P4/mmm", "share_of_atoms": 0.357, "formation_energy_eV_per_atom": -0.121, "structure_is_from": "our own calculations"}, {"formula": "Ni2Pt7", "space_group": "P-31m", "share_of_atoms": 0.281, "formation_energy_eV_per_atom": -0.093, "structure_is_from": "Alexandria"}], "energy_above_that_mixture_meV_per_atom": 21}, "run_times": {"relaxation_and_ground_state": ["The learned potential PET-OMat, first guess at the structure, which DFT may not use (16 atoms): 15 s on 4 vCPUs (Intel Xeon).", "Our DFT code, r²SCAN single point, 4 runs (16 atoms): from 14 s (36 k-points, spin-polarised) to 40 s (200 k-points, spin-polarised, light settings) on 4 vCPUs (AMD EPYC), summing to 99 s.", "Our DFT code, r²SCAN single point, 4 runs (32 atoms, spin-polarised): from 26 s (100 k-points, light settings) to 3.0 min (432 k-points) on 16 vCPUs, summing to 4.4 min.", "Our DFT code, r²SCAN relaxation, 2 runs (16 atoms, spin-polarised): 2.1 min (150 k-points, 5 steps) and 6.4 min (864 k-points, 4 steps) on 16 vCPUs (Intel Xeon).", "Our DFT code, r²SCAN single point (16 atoms, 150 k-points, spin-polarised, light settings): 92 s on 4 vCPUs (Intel Xeon).", "Our DFT code, r²SCAN single point, 4 runs (spin-polarised): from 25 s (32 atoms, 96 k-points, light settings) to 1.9 min (16 atoms, 864 k-points) on 16 vCPUs, summing to 3.8 min.", "Our DFT code, r²SCAN relaxation (32 atoms, 432 k-points, spin-polarised, 4 steps): 1.7 min on 16 vCPUs (AMD EPYC).", "Our DFT code, r²SCAN single point with band energies (32 atoms, 432 k-points, bands at 69 k-points, spin-polarised): 84 s on 16 vCPUs (AMD EPYC).", "Our DFT code, r²SCAN single point with density of states (32 atoms, 36 k-points, 288-point k-mesh for the density of states, spin-polarised): 23 s on 16 vCPUs (AMD EPYC).", "Our DFT code, r²SCAN+SOC single point with density of states (32 atoms, 36 k-points, 288-point k-mesh for the density of states): 4.8 min on 16 vCPUs (Intel Xeon).", "Together these used 6.9 vCPU-hours."]}}